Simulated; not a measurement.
{"formula": "SrIr3Cu2", "space_group": "P6/mmm", "property": "electric field gradients and quadrupole couplings", "method": {"name": "r²SCAN", "program": "dft", "known_error": "These runs use the DFT code's usual PAW data, as the ground state did."}, "notes": ["The gradients are for atoms at rest. Vzz is the tensor's principal value of largest size. A coupling is the size of eQVzz/h, for the isotope's tabulated quadrupole moment Q (Stone, IAEA, INDC(NDS)-0833, 2021).", "Spin–orbit coupling is left out, which can move the gradients at and beside Ir. In our tests it moved some heavy elements' by next to nothing, and Bi's in Bi₂Se₃ by over half.", "The gradients are those of the magnetic state, whose order, uneven filling of the orbitals or slight distortion can give a site a gradient or an asymmetry that the structure's symmetry forbids. Where it makes a site's atoms differ, the largest is given. An NQR line leaves out the hyperfine field of that order, which would split it.", "The remaining notes are on the crystal's structure and ground state.", "The magnetic orders were compared without spin–orbit coupling, which is strong on Ir, and can change which is lowest."], "caution": "Some of these results are doubtful; see the notes after them.", "values": {"sites": {"Sr": {"Vzz_1e21_V_per_m2": 0.39, "asymmetry": 0.0, "isotope": "87Sr", "quadrupole_coupling_size_MHz": 2.89, "highest_NQR_line_MHz": 0.482}, "Ir": {"Vzz_1e21_V_per_m2": -21.0, "asymmetry": 0.22, "Vzz_axis": "at right angles to c", "isotope": "191Ir", "quadrupole_coupling_size_MHz": 414, "highest_NQR_line_MHz": 209}, "Cu": {"Vzz_1e21_V_per_m2": -4.43, "asymmetry": 0.0, "isotope": "63Cu", "quadrupole_coupling_size_MHz": 23.6, "highest_NQR_line_MHz": 11.8}}}, "structure": {"cell": {"a": 5.305, "c": 4.124}, "sites": [["Sr", "1a", 0, 0, 0], ["Ir", "3g", 0.5, 0, 0.5], ["Cu", "2c", "1/3", "2/3", 0]], "relaxed_in": "r²SCAN", "starting_structure": "a calculated one from the Alexandria database"}, "ground_state": {"method": "r²SCAN", "program": "dft", "energy_above_hull_meV_per_atom": 64, "magnetic_order": "antiferromagnetic"}, "notes_on_the_results": {"notes": ["By Löwdin's projections in the DFT code, Ir's d orbitals hold 8.03 electrons, and dxy + dx²−y² − (dxz + dyz)/2 − dz² is +0.34, with z along the axis of Vzz. These counts move charge from anions to cations, so they compare only between sites with like neighbours, and to about 0.03 electron. A positive imbalance makes Vzz more positive, but uneven p orbitals, which aren't counted, often outweigh it.", "The gradient at Ir is less sure than the known error says.", "At Sr and Cu, a coarser mesh of k-points may change the gradient by up to a quarter, or by 0.04 × 10²¹ V/m² where it is small.", "The remaining notes are on the crystal's structure and ground state.", "DFT often gives a metal weak moments that the real one lacks, so this one's may not be real.", "Spin–orbit coupling takes the ground state's largest spin moment from 0.47 to 0.28 μB."]}, "run_times": {"this_property": ["r²SCAN single point with electric field gradients (12 atoms, 1,152 k-points, spin-polarised): 3.1 min on 4 vCPUs (Intel Xeon).", "r²SCAN single point with electric field gradients on a coarser k-mesh as a check (12 atoms, 600 k-points, spin-polarised): 2.9 min on 4 vCPUs (Intel Xeon).", "r²SCAN single point (12 atoms, 600 k-points, spin-polarised): 25 s on 16 vCPUs (AMD EPYC).", "Together these used 31 vCPU-minutes."]}}